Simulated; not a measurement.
{"step": "CHOH* → CH* + OH*", "face": "Al₃Ta(110)", "about": "Part of a network of reactions for the thermal atomic layer deposition of Al3Ta on itself. The slab was cut from the crystal at rev-vdW-DF2's lattice (a = 3.846, c = 8.550 Å), and is 8.1 Å thick, with its lowest 57% of atoms held and Al outermost. In rev-vdW-DF2 it had the lowest surface energy of 23 endings of 9 low-index faces that aren't polar, each in its smallest cell, at chemical potentials midway between those of the film's equilibria with its two neighbouring solids. In rev-vdW-DF2's tests of this slab with Cl, CO and an adatom, a finer k-mesh than the energies' moved an energy of adsorption by up to 0.01 eV (0.7%), a wider cell (where the site was the same) by 0.01 eV (0.6%), and more held layers by 0.04 eV (2.3%), where the percentages are of those energies' mean size.", "method": "Plane-wave PAW DFT in our DFT code. rev-vdW-DF2 made the structures and vibrations, from starts that learned potentials proposed, and r²SCAN+rVV10, optB88-vdW and RPBE are single points on those structures. optB88-vdW is close kin to rev-vdW-DF2, so their agreement shows little, and RPBE has no dispersion, so it binds large fragments too weakly. A star marks what is adsorbed. Each fragment is alone in its cell on a clean face, where a film that grows is crowded and rough. Energies are electronic, with no zero-point energy unless they say so. The slab is Al66Ta18, with its lowest 48 atoms held, in a cell of 1.40 nm² by 22.5 Å, with a dipole correction. Its k-mesh is 2×2 shifted for structures and 3×3 for energies, which are extrapolated from a Gaussian smearing of 0.2 eV. Each energy had a search for lower electronic states. rev-vdW-DF2's also tested for a magnet, and the other methods have spin only where it found one. Wavenumbers are with the slab held still, so by the reduced mass the stretch of a bond to one of its atoms is too low, by up to about half where that atom is much the lighter. Reactants and products are each at their lowest found, and apart, from runs that aren't among those timed here. Atoms count as bonded within 1.22 times the sum of their covalent radii plus 0.1 Å, and hollows of different stacking aren't told apart.", "search": "The learned potential PET-MAD began 18 scans and 40 guesses with the bonds half made, and refined the lowest, which it also tried at 24 other places. Another learned potential climbed from 32 copies of the lowest tops. DFT tried 3 of the lowest paths, and a lower one may exist. Moves between sites and conformers are taken to be faster than the step. One calculator jumped between all these structures, which is the likely cause of any warning on its trajectory's energy.", "known_errors": ["Against 15 barriers of small molecules on Ru, Rh, Ir and NiAl, derived from measurements (three are those of functionals that match molecular beams, one of them RPBE), the mean absolute error was 0.41 eV (46% of the mean size) in rev-vdW-DF2, 0.50 (55%) in r²SCAN+rVV10, 0.35 (39%) in optB88-vdW and 0.16 (18%) in RPBE. On average rev-vdW-DF2 put the 7 from the gas 0.56 eV (77%) too low, the 5 splittings on the surface 0.29 eV (31%) too low and the 3 recombinations 0.28 eV (22%) too high. In rev-vdW-DF2, 29 differences between them of over 0.2 eV (0.87 on average) were 58% off, and 86% had the right sign. So rev-vdW-DF2 missed our pass mark (0.2 eV and 25%, with differences under 50% off and 85% right in sign). RPBE met it. Trends between faces are barely tested. No measured case had a halogen, a precursor or a large ligand, or was on Mo or a silicide.", "A random 162 steps were searched again on PET-MAD alone, about three times as hard and from another seed. In rev-vdW-DF2 its top was over 0.1 eV lower (about 14% of a typical barrier) in 24, and that much higher in 11. Only 10 of the lower ones were converged saddles that lead to the products, and those were at most 0.5 eV lower.", "As a test of the program alone, VASP made r²SCAN+rVV10 single points on the same structures for 1099 steps of smaller fragments without spin. Its barriers differed from our DFT code's by a mean 0.004 eV (0.6% of their mean size), and by at most 0.03."], "outcome": "The top is a saddle that was converged on DFT's forces, with a negative curvature along its mode. DFT relaxations from its two sides gave the structures before and after it. Those could stop at 0.05 eV/Å, so either may be a shelf and no true minimum.", "top_above_the_reactants_eV": {"rev-vdW-DF2": 0.05, "r²SCAN+rVV10": 0.07, "optB88-vdW": 0.02, "RPBE": 0.04, "range": "0.05 eV, of values near zero (0.05 eV without RPBE)"}, "reaction_energy_eV": {"rev-vdW-DF2": -1.8, "r²SCAN+rVV10": -1.85, "optB88-vdW": -1.89, "RPBE": -1.81, "range": "0.09 eV, 5% of their mean size (0.09 eV without RPBE)", "signs": "agree"}, "rates": {"about": "By transition-state theory, at kT/h over the highest in free energy of the top and the two sides, with no tunnelling, diffusion or count of equivalent paths. Where two fragments meet, a constant is per site, and is to be multiplied by both coverages. The adsorbate's atoms vibrate harmonically on a rigid slab, with imaginary modes and those under 50 cm⁻¹ raised to that, which understates the entropy of what is loosely bound.", "°C": [200, 300, 400], "forward": {"rev-vdW-DF2_zero_point_change_to_the_top_eV": -0.04, "rev-vdW-DF2_prefactor_over_the_top_at_300_°C_per_s": "8.8e+12", "log10_rate_constant_per_s": {"rev-vdW-DF2": [12.8, 12.9, 12.9], "r²SCAN+rVV10": [12.6, 12.7, 12.8], "optB88-vdW": [13.0, 13.1, 13.1], "RPBE": [12.9, 13.0, 13.0], "range": [0.4, 0.4, 0.3], "range_without_RPBE": [0.4, 0.4, 0.3]}}, "backward": {"rev-vdW-DF2_zero_point_change_to_the_top_eV": 0.01, "rev-vdW-DF2_prefactor_over_the_top_at_300_°C_per_s": "7.8e+12", "log10_rate_constant_per_s": {"rev-vdW-DF2": [-6.9, -3.4, -1.0], "r²SCAN+rVV10": [-7.6, -4.0, -1.5], "optB88-vdW": [-7.7, -4.0, -1.5], "RPBE": [-6.9, -3.4, -1.0], "range": [0.8, 0.6, 0.5], "range_without_RPBE": [0.8, 0.6, 0.5]}}}, "in_rev-vdW-DF2": {"apart": {"CHOH*": "C to 2 Al and 1 Ta; O to 1 Al", "CH*": "C to 2 Al and 1 Ta", "OH*": "O to 2 Al"}, "along_the_path": {"before": {"eV_against_the_top_on_the_structures_mesh": -0.05, "parting_C1–O3_Å": 1.57, "bonded": "C to 2 Al and 1 Ta; O to 1 Al"}, "top": {"eV_against_the_top_on_the_structures_mesh": 0.0, "parting_C1–O3_Å": 1.82, "bonded": "C to 2 Al and 1 Ta; O to 1 Al"}, "after": {"eV_against_the_top_on_the_structures_mesh": -1.91, "parting_C1–O3_Å": 3.13, "bonded": "C to 2 Al and 1 Ta; O to 2 Al"}}, "at_the_top": {"bonds_to_the_slab_Å": {"C1–Al(s)": [1.95, 2.35], "C1–Ta(s)": [2.23], "O3–Al(s)": [1.84]}, "own_bonds_Å": {"C1–H2": 1.09, "O3–H4": 0.98}, "bader_charge_e": -1.68, "bader_charges_e": {"C1": -1.09, "H2": 0.04, "O3": -1.18, "H4": 0.54}, "work_function_eV": {"clean": 4.01, "with_it": 3.96}, "d_band_centre_of_the_bonded_atoms_when_clean_eV": 0.47, "largest_move_of_a_slab_atom_Å": 0.28, "wavenumbers_cm-1": "295i 132 197 420 472 506 677 698 816 1061 3042 3569", "structure_Å": "C1 0.00 0.00 0.84; H2 -0.40 -0.55 1.70; O3 1.38 0.70 1.79; H4 1.89 -0.10 2.05; Ta(s) 0.38 -0.92 -1.16; Al(s) -1.13 1.41 0.11; Al(s) 1.84 1.27 0.10"}}, "run_times": ["a search for a fragment's poses with the learned potential PET-MAD (88 atoms): 144 s on 16 vCPUs (Intel Xeon).", "a search for a step's saddles with the learned potential PET-MAD (88 atoms): 1,310 s on 16 vCPUs (AMD EPYC).", "rev-vdW-DF2 search for a saddle and its ends in our DFT code, with the learned potential PET-MAD choosing the steps, 2 runs (88 atoms): 424 to 1,506 s each on 16 vCPUs (AMD EPYC).", "rev-vdW-DF2 relaxation of a slab in our DFT code (84 atoms): 35 s on 16 vCPUs (AMD EPYC).", "rev-vdW-DF2 single point on a slab in our DFT code, with a search for lower electronic states, 3 runs (84 to 88 atoms): 15 to 245 s each on 16 vCPUs (AMD EPYC).", "r²SCAN+rVV10 single point on a slab in our DFT code, with a search for lower electronic states, 2 runs (84 to 88 atoms): 89 to 398 s each on 16 vCPUs (AMD EPYC, Intel Xeon).", "optB88-vdW single point on a slab in our DFT code, with a search for lower electronic states, 2 runs (84 to 88 atoms): 43 to 441 s each on 16 vCPUs (AMD EPYC, Intel Xeon).", "RPBE single point on a slab in our DFT code, with a search for lower electronic states, 2 runs (84 to 88 atoms): 25 to 33 s each on 16 vCPUs (AMD EPYC).", "searches for saddles and their ends with a learned potential, and not DFT (88 atoms): 18 s on one shared H100.", "rev-vdW-DF2 force constants of an adsorbate by finite differences in our DFT code (88 atoms): 396 s on 16 vCPUs (AMD EPYC)."]}